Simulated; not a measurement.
{"formula": "MnGe2F6", "space_group": "C2/c", "property": "magnetic ordering temperature, exchange couplings and magnons", "method": {"name": "r²SCAN+U (U = 1.7 eV on Mn) fit to collinear orders' energies, with a classical Monte Carlo", "program": "The DFT code and UppASD 6.0.2", "known_error": "On oxides and fluorides with a U it was mostly too low, and came within a quarter of the measured ordering temperature for 7 of 9 in our first test but only 1 of 11 in a second, where it gave 0.1 to 2 times the measured one, and it was far too high for a ferromagnetic iodide."}, "notes": ["These values belong to the calculated collinear order, which may well not be the real one, and another order would have others.", "The couplings are from the energies of collinear orders, with the relaxed crystal held. 14 runs were made, in cells of up to 36 atoms. The k-meshes have 18 to 36 points.", "The model leaves out anisotropy, which can hold a collinear order against a small gain.", "The Curie–Weiss temperature is much rougher than an ordering temperature, and can have the wrong sign where couplings compete.", "A coupling's neighbours are the number of such pairs that an atom of its first site has, on average.", "With the same couplings, quantum spins S would have mean-field and Curie–Weiss temperatures (S + 1)/S times as large as these classical ones.", "With a U the couplings and magnons may still be too strong. Classical spins order too low, which can hide that in the temperature.", "The remaining notes are on the crystal's structure and ground state.", "In our tests on five chlorides and bromides, the gap in r²SCAN with a U was up to 1.5 eV too narrow. We have tested no fluoride, whose gap may be several eV too narrow.", "r²SCAN+U can choose the wrong magnetic order, or give one to a crystal that really has none."], "caution": "Some of these results are doubtful; see the notes after them.", "values": {"curie_temperature_K": null, "mean_field_temperature_K": null, "curie_weiss_temperature_K": 5.6, "model_keeps_the_order": false, "magnon_bandwidth_meV": null, "mean_spins_with_what_they_induce_μB": {"Mn": 5.0}, "chief_couplings": [{"pair": "Mn–Mn", "distance_Å": 3.34, "neighbours": 2, "J_meV": 0.76}, {"pair": "Mn–Mn", "distance_Å": 5.59, "neighbours": 2, "J_meV": 0.01}, {"pair": "Mn–Mn", "distance_Å": 7.08, "neighbours": 2, "J_meV": -0.05}]}, "structure": {"cell": {"a": 9.235, "b": 10.943, "c": 5.589, "beta": 107.5}, "sites": [["Mn", "4e", 0, 0.0833, 0.25], ["Ge", "8f", 0.1529, 0.3759, 0.138], ["F", "8f", 0.1189, 0.3574, 0.4438], ["F", "8f", 0.1249, 0.0662, 0.6338], ["F", "8f", 0.1455, 0.2032, 0.1234]], "relaxed_in": "r²SCAN+U (U = 1.7 eV on Mn)", "starting_structure": "a calculated one from the Alexandria database"}, "ground_state": {"method": "r²SCAN+U", "program": "dft", "energy_above_hull_meV_per_atom": 120, "magnetic_order": "ferromagnetic", "kind_of_order_is_decided_in_this_method": false}, "notes_on_the_results": {"notes": ["They are fitted to E = −Σ J e·e over pairs of unit vectors, so a positive J favours parallel spins. There are 5 couplings, out to 7.2 Å, which take in those of longer bonds. Of the couplings, 2 are too small to tell from none, and taken as none. The fit misses the energies by 0.01 meV per spin, where those energies span 1.6 meV per spin. One of the orders lies 0.10 meV per spin below the calculated order.", "All of one atom's couplings add up to: Mn +1.44 meV.", "Cooled in UppASD, the model ends in another collinear order, 0.10 meV per spin below this order. That gain is 12.1% of the cooled state's energy. In that state the Mn–Mn pairs at 7.08 Å that are parallel in this order have a mean cosine of −1.00.", "In a classical Monte Carlo (UppASD) the cooled state orders at 2.1 K, against 6.3 K in mean field. Since that state isn't the collinear order that was calculated, neither of its temperatures is given as a value.", "The remaining notes are on the crystal's structure and ground state.", "Another structure of this formula, one built by analogy with a form of MnGe₂O₆, in space group P2_1/c, lies 70 meV per atom below the crystal.", "The magnetic order is undecided, since the lowest states are too close to rank with confidence.", "The gap depends on the order: in r²SCAN+U and on the same k-points, another state, with opposed spins and no net moment, has a gap that is 0.18 eV wider."]}, "run_times": {"this_property": ["r²SCAN+U single point, 2 runs (18 atoms, 36 k-points, spin-polarised): 18 to 23 s each on 4 vCPUs (AMD EPYC).", "r²SCAN+U single point, 12 runs (36 atoms, spin-polarised): from 11 s (18 k-points) to 16 s (24 k-points) on 16 vCPUs (AMD EPYC), summing to 2.6 min.", "UppASD, classical Heisenberg Monte Carlo temperature scan with the model's ground state (2 spins and 6 couplings per cell, supercells of some thousands of spins): 38 s on 16 vCPUs (AMD EPYC).", "Together these used 55 vCPU-minutes."]}}